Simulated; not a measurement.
{"formula": "Ba2Rh2In3", "space_group": "C2/m", "property": "plasma frequency and Fermi velocity", "method": {"name": "r²SCAN", "program": "The DFT code and BoltzTraP2 26.3.1", "known_error": "In our tests on 28 metals, its plasma frequencies missed the measured ones by 13% in the median and were mostly too high, most of all in the magnets Fe and FeSn, at 1.7 and 2.6 times the measured."}, "notes": ["BoltzTraP2 interpolated the bands from 861 irreducible k-points. The sums over the Fermi surface are at 300 K, without spin–orbit coupling. The plasma frequency is Drude's, unscreened. All electrons are taken to have one mean free path λ, which isn't calculated. Correlations that make electrons heavier are left out."], "values": {"plasma_frequency_eV": 2.83, "rms_fermi_velocity_1e5_m_per_s": 4.43, "resistivity_times_mean_free_path_1e-16_ohm_m2": 29.5, "lowest_plasma_frequency_eV": 2.26, "highest_plasma_frequency_eV": 3.43, "resistivity_times_mean_free_path_along_best_axis_1e-16_ohm_m2": 21.5, "resistivity_times_mean_free_path_along_worst_axis_1e-16_ohm_m2": 41.5}, "structure": {"cell": {"a": 11.587, "b": 4.377, "c": 8.278, "beta": 118.2}, "sites": [["Ba", "4i", 0.3603, 0, 0.2335], ["Rh", "4i", 0.3826, 0, 0.7914], ["In", "2a", 0, 0, 0], ["In", "4i", 0.1492, 0, 0.4385]], "relaxed_in": "r²SCAN", "starting_structure": "a calculated one from the Alexandria database"}, "ground_state": {"method": "r²SCAN", "program": "dft", "energy_above_hull_meV_per_atom": 12, "magnetic_order": "none"}, "notes_on_the_results": {"notes": ["The plasma frequency is 3.43 eV along b, 2.69 at 7° from c and 2.26 at 7° from the normal to the bc plane, with a root mean square of 2.83. On their own k-mesh, these sums have 0.41 states per eV and atom at the Fermi level.", "The resistivity times λ is 21.5 × 10⁻¹⁶ Ω m² along b, 32.0 at 5° from c and 41.5 at 5° from the normal to the bc plane, with a harmonic mean of 29.5."]}, "run_times": {"this_property": ["r²SCAN single point with band energies, 5 runs (7 atoms, 240 k-points): from 9 s (bands at 124 k-points) to 21 s (bands at 861 k-points) on 16 vCPUs (AMD EPYC), summing to 73 s.", "BoltzTraP2, band interpolation and Boltzmann transport, 3 runs (7 atoms, 3 bands): from 4 s (124 irreducible k-points) to 6 s (861 irreducible k-points) on 4 vCPUs (AMD EPYC), summing to 14 s.", "Together these used 20 vCPU-minutes."]}}